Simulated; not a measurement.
{"formula": "AgMg2AlTe4", "space_group": "I-42m", "property": "Pockels effect", "method": {"name": "r²SCAN perturbation theory for χ⁽²⁾, the Raman tensors and the Born charges, and r²SCAN+rVV10 finite displacements for the vibrations at Γ, in a clamped cell at 0 K and at low optical frequency", "program": "The DFT code, with our own scripts for combining those by Veithen, Gonze and Ghosez's formula", "known_error": "In our tests on ten bulk crystals with gaps over 1.5 eV in r²SCAN, a main entry was typically 16% from the measured one and 0.6 to 1.3 times it, but three or four times off against films of AlN and GaN, and other entries were rougher."}, "notes": ["r is in Voigt's notation, with x, y and z along a, b and c. Symmetry gives the entries that aren't listed, and all change sign in the inverted crystal.", "Each largest value is over all polarisations of the light and directions of the field. The field's sense, which isn't given, is the one that makes r positive, and its parts' signs follow that.", "A field E changes the refractive index n by −n³rE/2.", "The values leave out spin–orbit coupling.", "The remaining notes are on the crystal's structure and ground state.", "r²SCAN+rVV10 puts Cu's and Ag's filled d levels too high, so such a compound's gap is typically 0.6 to 1.1 eV too narrow, and can close.", "With spin–orbit coupling a gap in r²SCAN+rVV10 is usually too narrow, so it needn't be nearer the real one than the gap without."], "structure": {"cell": {"a": 6.402, "c": 12.414}, "sites": [["Ag", "2a", 0, 0, 0], ["Mg", "4d", 0, 0.5, 0.25], ["Al", "2b", 0, 0, 0.5], ["Te", "8i", 0.2378, 0.2378, 0.3794]], "relaxed_in": "r²SCAN+rVV10", "starting_structure": "a calculated one from the Alexandria database"}, "values": {"largest_r_pm_per_V": 2.6, "largest_n3r_pm_per_V": 38.8, "largest_n3r_over_the_permittivity_along_the_field_pm_per_V": 4.81, "of_the_largest_r": {"light_polarised": "at θ = 55° from z and φ = 45° from x", "field": "at θ = 54° from z and φ = 45° from x", "electrons_part_pm_per_V": 2.39, "ions_part_pm_per_V": 0.21, "clamped_permittivity_along_the_field": 8.08, "vibrations_that_give_most": [{"frequency_cm-1": 119, "part_pm_per_V": 0.2, "kinetic_energy": "49% on Ag and 49% on Te"}, {"frequency_cm-1": 124, "part_pm_per_V": 0.19, "kinetic_energy": "69% on Te and 29% on Ag"}, {"frequency_cm-1": 80, "part_pm_per_V": -0.08, "kinetic_energy": "83% on Te"}]}, "r_pm_per_V": {"r63": 2.28, "r41": 2.24}, "electrons_parts_pm_per_V": {"r63": 2.02, "r41": 2.1}, "ions_parts_pm_per_V": {"r63": 0.26, "r41": 0.14}, "refractive_indices_for_light_polarised": {"across c": 2.477, "along c": 2.429}}, "ground_state": {"method": "r²SCAN+rVV10", "program": "dft", "energy_above_hull_meV_per_atom": 6, "magnetic_order": "none"}, "notes_on_the_results": {"notes": ["The electrons' response keeps r²SCAN's own gap, which is about 2.4 eV on its k-mesh, though a mesh can miss the band edges. The cell is clamped, as above its acoustic resonances, so the part that a piezoelectric strain adds is left out.", "The product n³r is largest for about the same light and field as r.", "The ratio of n³r to the clamped permittivity along the field is largest for about the same light and field as r."]}, "run_times": {"this_property": ["r²SCAN DFPT Raman tensors and χ⁽²⁾ with their ground state (8 atoms, 4×4×4 k-mesh, 6×6×6 k-mesh for the density and further k-points of its own for the field's response): 3.8 min on 16 vCPUs (AMD EPYC).", "r²SCAN+rVV10 finite-difference Γ-point phonons with their ground state (8 atoms, 75 k-points): 38 s on 16 vCPUs (AMD EPYC).", "r²SCAN DFPT permittivity and Born charges with their ground state (8 atoms, 75 k-points, 7×7×7 k-mesh for the density and further k-points of its own for the field's response): 48 s on 16 vCPUs (AMD EPYC).", "Together these used 83 vCPU-minutes."]}}